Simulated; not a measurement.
{"formula": "NbBe2", "space_group": "Fd-3m", "property": "surface energy and work function", "of": {"face": "(1 1 0)", "termination": "half a plane of Be, with NbBe at 1.15 Å beneath it as cut"}, "method": {"name": "r²SCAN on a slab", "program": "dft", "known_error": "In our r²SCAN tests, work functions were 0.2 eV too low on average and up to 0.7 (37 faces of 16 crystals), and five elements' mean surface energies within 21% of measurement; compounds' are untested."}, "notes": ["The surface stress is rough: in our test on one face of a metal, it went from 0.8 to 1.9 N/m with the mesh and the thickness.", "The cut leaves half of one plane on each side, and a face that ends in a whole plane can have very different values.", "The cut breaks 46.4 Nb–Be (2.71 Å), 19.9 Be–Be (2.31 Å) and 6.6 Nb–Nb (2.83 Å) bonds per nm², for the two new faces together.", "The slab is bare and stoichiometric. A learned potential (PET-OMat) chose its cut and starting positions, from which r²SCAN relaxed it. A reconstruction may have been missed, and no other thickness was tried."], "values": {"surface_energy_J_per_m2": 2.69, "work_function_eV": 4.53, "tensile_surface_stress_averaged_over_directions_N_per_m": 2.6, "outer_atoms_move_out_from_slab_middle_A": {"Be": -0.27}}, "structure": {"origin_choice": 2, "cell": {"a": 6.531}, "sites": [["Nb", "8a", 0.125, 0.125, 0.125], ["Be", "16d", 0.5, 0.5, 0.5]], "relaxed_in": "r²SCAN", "starting_structure": "a calculated one from the Materials Project", "slab": {"atoms": 30, "thickness_A": 11.5, "surface_cell": {"a": 4.62, "b": 6.53, "gamma": 90.0}}}, "ground_state": {"method": "r²SCAN", "program": "dft", "energy_above_hull_meV_per_atom": 20, "magnetic_order": "none"}, "notes_on_the_results": {"notes": ["Another cut of this face gives 2.72 J/m², as the mean of its two sides."]}, "run_times": {"this_property": ["The learned potential PET-OMat, first guess at the structure, which DFT may not use (6 atoms): 7 s on 4 vCPUs (AMD EPYC).", "The learned potential PET-OMat, screening and relaxations of candidate slabs, 3 runs (at most 112 atoms): from 37 s (1 face) to 2.5 min (7 faces) on 16 vCPUs, summing to 4.2 min.", "r²SCAN relaxation in a fixed cell, 5 runs (cell with vacuum): from 14 s (24 atoms, 64 k-points, 5 steps) to 60 s (60 atoms, 36 k-points, 5 steps) on 16 vCPUs, summing to 3.2 min.", "r²SCAN single point, 6 runs: from 19 s (12 atoms, 1,620 k-points) to 71 s (60 atoms, 81 k-points, cell with vacuum) on 16 vCPUs (Intel Xeon), summing to 3.8 min.", "r²SCAN single point, 3 runs (6 atoms): from 22 s (2,880 k-points) to 59 s (3,132 k-points) on 4 vCPUs (Intel Xeon), summing to 1.9 min.", "Together these used 3.1 vCPU-hours.", "These runs were for 5 cuts of its faces together."]}}